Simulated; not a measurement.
{"formula": "C4H5AgN2", "space_group": "P2_1/c", "property": "point defect", "of": {"defect": "S on N's site", "site": ["N", "4e", 0.3353, 0.746, 0.3643]}, "method": {"name": "r²SCAN+rVV10 supercell at one k-point, searched from several starting structures in PBEsol, corrected for its size, and set against HSE06's band edges", "program": "VASP 6.6.1, with our DFT code for the band edges and the permittivity, and pydefect 0.10.1 for the correction"}, "notes": ["Only the nearest neighbours are listed, so longer bonds may be left out.", "The remaining notes are on the crystal's structure and ground state.", "The gap in r²SCAN+rVV10 is typically 20 to 30% too narrow, by our tests."], "caution": "Some of these results are doubtful; see the notes after them.", "structure": {"cell": {"a": 7.372, "b": 5.81, "c": 12.807, "beta": 121.6}, "sites": [["Ag", "2a", 0, 0, 0], ["Ag", "2b", 0.5, 0, 0], ["C", "4e", 0.1565, 0.0655, 0.2717], ["C", "4e", 0.2646, 0.5464, 0.8818], ["C", "4e", 0.2666, 0.7368, 0.2443], ["C", "4e", 0.308, 0.5442, 0.1842], ["N", "4e", 0.1581, 0.5724, 0.685], ["N", "4e", 0.3353, 0.746, 0.3643], ["H", "4e", 0.0805, 0.2317, 0.2492], ["H", "4e", 0.1595, 0.4795, 0.1054], ["H", "4e", 0.2975, 0.4918, 0.9704], ["H", "4e", 0.3848, 0.0973, 0.7482], ["H", "4e", 0.4125, 0.598, 0.1517]], "relaxed_in": "r²SCAN+rVV10", "starting_structure": "a measured one from the Crystallography Open Database"}, "values": {"stable_charges": null, "transition_levels": null, "formation_energy_with_fermi_level_at_valence_band_top_eV": null, "formation_energy_with_fermi_level_in_mid_gap_eV": null}, "ground_state": {"method": "r²SCAN+rVV10", "program": "our DFT code", "energy_above_hull_meV_per_atom": 194, "magnetic_order": "none"}, "notes_on_the_results": {"notes": ["Charges from +1 to −3 were calculated, in a supercell of 96 atoms whose images lie 9.4 Å apart. There, at one mean-value k-point, away from Γ, VASP relaxed 20 defect structures with PBEsol, and then, with r²SCAN+rVV10, the best at each charge that the defect held. A relaxation stops, often at its first step in the second functional, once it is predicted to gain under 4 meV more in the first or 8 meV in the second, and that gain is counted. One that runs out of steps may have up to 50 meV left. The size correction (after Kumagai and Oba) uses a static permittivity taken as 3.3 to 3.9 by axis. In our DFT code's perturbation theory with r²SCAN a polar vibration is too near zero in frequency to fix the permittivity, and that vibration is taken as real and very soft. Of two sites it is on the one that is lowest at a charge of +1, by 0.05 eV in PBEsol. Its other charges were started only there, and on another site its levels may differ.", "The band edges are HSE06's, by our DFT code, 4.6 eV apart. Aligned by the mean electrostatic potential, HSE06's valence-band top lies 0.44 eV below r²SCAN+rVV10's, and its conduction-band bottom 0.42 eV above r²SCAN+rVV10's, whose gap is 3.71 eV with the supercell's settings. Unless it is said below, a deep level stays put while those edges move, so its depth changes by that edge's shift.", "The defect's levels aren't settled, since at a charge of −2 the whole cell rearranged. Started from the same rearrangement, the perfect supercell gains nothing that matters in PBEsol, so the rearrangement is the defect's own, and reaches too far for this cell.", "The study goes on without counting those runs of the defect, so none of the numbers below is settled. As the Fermi level rises through the gap, the defect's charge goes from +1 to 0, then −1. (+1/0) lies 2.22 eV above the valence-band top and 2.35 eV below the conduction-band bottom. (0/−1) lies 3.68 eV above the valence-band top and 0.90 eV below the conduction-band bottom. A missing state could only deepen the donor level.", "At a charge of +1, it has 2 C at 1.71 Å, where N had 2 C at 1.34 to 1.38 Å, and lies 0.3 Å off the site, and one Ag atom has moved 0.9 Å off its site. At a charge of 0, with one unpaired electron and 53% of the atoms' spin on one C and one Ag, it has 2 C at 1.73 Å, where N had 2 C at 1.34 to 1.38 Å, and lies 0.3 Å off the site, and one Ag atom has moved 0.9 Å off its site. At a charge of −1, it has 2 C at 1.73 Å, where N had 2 C at 1.34 to 1.38 Å, and lies 0.5 Å off the site, and one Ag atom has moved 0.9 Å off its site.", "Formation energy, not settled: 2.74 eV with the Fermi level in mid-gap (0.51 eV at the valence-band top and 1.84 eV at the conduction-band bottom), with chemical potentials, counted from the elements at 0 K, of −0.34 eV for S and −0.13 eV for N, in equilibrium with elemental C, solid NH₃ from the Materials Project, solid C₃H₆N₆ and solid (NH₄)₂S from OQMD. By these energies the crystal can't form from H₂ and N₂ at 1000 K and 1 bar (−0.71 eV for H and −1.03 eV for N), so, of the growths that its competing phases allow, the one that needs the least of those gases is taken, whether or not it is the best. These energies put the crystal 194 meV per atom above its competing phases of other formulas, so it is taken as level with them, which narrows the chemical potentials' range or fixes them.", "At a charge of +1 the defect can capture an electron from the conduction-band bottom, which frees 2.35 eV. Its luminescence isn't settled, since its levels aren't, so these numbers are only for information. The atoms then move, by 2.0 amu^½ Å in mass-weighted distance, and give 0.18 eV to phonons, so the emission peaks at 2.17 eV. Of that relaxation, 0.05 eV is the correction for the cell's size, mostly for the ions' polarisation beyond it. The motion and its forces are only those within the cell. By the forces that set off that motion, the phonons' mean energy is 114 meV, and so the Huang–Rhys factor is 1.6. That makes the band 0.34 eV wide at half its height in the cold, and 0.34 eV at 300 K. The two states' parabolas cross 6.4 eV up, which is the classical barrier to capture without light. Any error in HSE06's gap passes into these energies.", "At a charge of −1, −2 and −3 at least one starting structure didn't settle, or rearranged the whole cell, and is left out.", "These further numbers aren't settled. Another state at a charge of −2 isn't counted, since the whole cell rearranged. If it is counted, then by r²SCAN+rVV10's own states, at +1, 0, −1, −2 and −3, (−1/−2) lies 0.43 eV below the conduction-band bottom.", "The remaining notes are on the crystal's structure and ground state.", "Its volume ends 7% smaller than in the measured structure from which it began. The calculation leaves out thermal and zero-point expansion."], "on_the_method": {"known_error": "Twenty donors' levels were 0.15 eV from measured ones on average, but the seven deeper than 0.1 eV were 0.4 off and the worst 1.4; formation energies were 0.5 eV off for Schottky and Frenkel pairs, nearly all in halides, and a like calculation of neutral oxygen vacancies was 0.8 eV off."}}, "run_times": {"this_property": ["Our DFT code, r²SCAN single point (48 atoms, 18 k-points): 17 s on 4 vCPUs (AMD EPYC).", "Our DFT code, r²SCAN single point (48 atoms, 90 k-points): 19 s on 16 vCPUs (AMD EPYC).", "Our DFT code, r²SCAN single point with band energies, 2 runs (48 atoms, 18 k-points): 11 s (bands at 26 k-points) and 19 s (bands at 73 k-points) on 16 vCPUs (AMD EPYC).", "Our DFT code, HSE06 single point with band energies (48 atoms, 18 k-points, bands at 3 k-points): 2.9 min on 16 vCPUs (AMD EPYC).", "Our DFT code, r²SCAN single point with band energies (48 atoms, 48 k-points, bands at 4 k-points): 10 s on 16 vCPUs (AMD EPYC).", "Our DFT code, r²SCAN DFPT Γ-point phonons, permittivity and Born charges with their ground state (48 atoms, 18 k-points, further k-points of its own for the field's response): 92 s on 16 vCPUs (AMD EPYC).", "pydefect, finite-size charge corrections, 27 runs: 2 to 4 s each on 4 vCPUs (AMD EPYC), summing to 76 s.", "Its runs, timed or not, include those on the perfect crystal, and any on an element, but not those behind its hull of competing phases."]}}